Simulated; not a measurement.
{"material": "Pm-3m ScAl₃(110) on C2/c Cu₆Sn₅(100)", "family": "joints between two conductors", "design": {"substrate": "Cu6Sn5", "film": "ScAl3", "fit": 1}, "method": "One abrupt interface between two stoichiometric slabs in vacuum, at 0 K, with the film strained to the substrate. Indices are on the axes of each space group's standard setting. Each crystal was relaxed beforehand in r²SCAN+rVV10 in VASP. The learned potential PET-MAD ranked its faces and endings, and with D3 chose the arrangement, and but for magnetic metals and some other magnets set the film's thinning and inner displacements and each slab's far face, which DFT holds as they are. r²SCAN+rVV10 in our DFT code (PAW, 480 eV, dipole correction) relaxed up to 6 Å on each side of the interface, and the same atoms of each slab alone, for up to three pairs of endings. The values are those of the pair with the highest work of separation less the cost of its two cuts, which is the potential's less what the bare slabs gain in DFT.", "check_against_measurements": {"summary": "The works were compared with published values for 30 pairs. The 6 pairs of solid elements, whose values rest on estimated surface energies, were 0.27 J/m² off (root mean square), but the 24 of a metal on a carbide, nitride or boride, mostly measured as liquid drops and then raised by 28% (the median by which the solid metals' calculated surface energies exceed their liquids' measured surface tensions), were 1.3 J/m² too high on average, and their differences hardly beat predicting none (1.15 against 1.26 J/m²). The work functions of 41 faces, nearly all of elements, were 0.31 eV off, and 0.11 eV too low on average. Works between other compounds, and the distance, are unchecked. About a fifth of the library was added after this comparison: most of its magnets, ordered alloys and semimetals, every crystal of over 24 atoms, and those with Pr, Nd or a noble gas.", "properties": {"work of separation": {"bar": "missed, with an error in a change of 1.18 J/m², against a bar of 0.45 and 1.44 for predicting no change", "least_change_taken_as_resolved": "1.45 J/m²"}, "contact potential": {"bar": "missed, with an error in a change of 0.41 eV, against a bar of 0.30 and 0.82 for predicting no change", "least_change_taken_as_resolved": "0.45 eV"}}}, "warnings": ["Nothing tests how far the two crystals would react in time, or whether this interface could be grown. Other faces, endings or oxygen contents can give very different values."], "caution": "Some of these results are doubtful; see the notes after them.", "substrate": {"formula": "Cu6Sn5", "space_group": "C2/c", "lattice_lengths_A": [10.944, 7.237, 9.824], "face": "(100)", "cells_in_the_ending": 1, "outer_planes_before_relaxing": "Cu₂Sn₂, Cu₂Sn₂ at 1.1 Å, Cu₂Sn₂ at 2.2 Å", "on_the_relaxed_bare_face": "each element's outermost atom lies at a depth of 0.0 Å for Sn and 0.1 Å for Cu", "bare_work_function_eV": 4.58}, "film": {"formula": "ScAl3", "space_group": "Pm-3m", "lattice_lengths_A": [4.079, 4.079, 4.079], "face": "(110)", "cells_in_the_ending": 1, "outer_planes_before_relaxing": "ScAl, Al₂ at 1.4 Å, ScAl at 2.9 Å", "on_the_relaxed_bare_face": "each element's outermost atom lies at a depth of 0.0 Å for Sc and 0.0 Å for Al", "note": "The lattice lengths are the unstrained crystal's, and the bare levels the strained film's.", "bare_work_function_eV": 3.58}, "fit": "3 cells of ScAl₃(110) on 1 of Cu₆Sn₅(100), with [1-11] along [010], in 71.1 Å² and 114 atoms; the film is strained by +2.4% and −1.7% in the plane and +0.2% along its normal", "values": {"work_of_separation_J_per_m2": 2.18, "shortest_distance_across_A": 2.57, "contact_potential_eV": -0.99}, "standard_errors": {}, "definitions": {"work_of_separation_J_per_m2": "The energy to part the interface into two relaxed slabs, with the film still strained.", "shortest_distance_across_A": "The shortest distance between an atom of the substrate and one of the film.", "contact_potential_eV": "The film's work function less the substrate's, on the bare faces that join."}, "search": ["the learned potential PET-MAD, with D3's dispersion, relaxed 48 placings of 6 pairs of endings, and has a work of separation of 2.45 J/m² for this one", "Cu₆Sn₅ ends, before relaxing and in one cell of its face, in Cu₂Sn₂, Cu₂Sn₂ at 1.1 Å, Cu₂Sn₂ at 2.2 Å", "ScAl₃ ends, before relaxing and in one cell of its face, in ScAl, Al₂ at 1.4 Å, ScAl at 2.9 Å"], "other_endings": ["in the same DFT with Cu₆Sn₅ ending in Cu₂Sn₂, Cu₄Sn₂ at 1.2 Å, Cu₂Sn₂ at 2.3 Å, which ranks 0.24 J/m² behind: contact potential −0.96 eV and work of separation 1.94 J/m², with a bare work function of 4.54 eV for Cu₆Sn₅ and Al–Cu nearest across (its joined cell's furthest atom, of Sn, moved 0.73 Å)", "in the same DFT with Cu₆Sn₅ ending in Cu₂Sn₂, Cu₂Sn₂ at 1.2 Å, Cu₄Sn₂ at 2.3 Å, which ranks 0.25 J/m² behind: contact potential −1.06 eV and work of separation 1.93 J/m², with a bare work function of 4.64 eV for Cu₆Sn₅ and Al–Cu nearest across (its joined cell's furthest atom, of Sn, moved 0.64 Å)"], "bonding": "shortest distance across 2.57 Å (Al–Cu, the film's atom first); contacts within 1.17 times their covalent radii and 0.7 Å of both atoms' shortest: Al–Cu 11.3 per nm² at 2.57–2.82 Å, Al–Sn 7.0 per nm² at 2.59–3.02 Å, Sc–Cu 12.7 per nm² at 2.73–3.47 Å, Sc–Sn 7.0 per nm² at 2.93–3.29 Å", "structure": {"cell_A": [[7.237, 0.0, 0.0], [0.0, 9.824, 0.0], [0.0, 0.0, 40.32]], "symbols": "Sn Sn Cu Cu Cu Cu Cu Cu Sn Sn Cu Cu Sn Sn Cu Cu Sn Sn Sn Sn Cu Cu Sn Sn Cu Cu Cu Cu Cu Cu Sn Sn Cu Cu Sn Sn Cu Cu Sn Sn Sn Sn Cu Cu Sn Sn Cu Cu Cu Cu Cu Cu Sn Sn Cu Cu Sn Sn Cu Cu Sn Sn Sn Sn Cu Cu Al Al Sc Al Al Al Sc Al Al Al Sc Al Al Al Sc Al Al Al Sc Al Al Al Sc Al Al Al Sc Al Al Al Sc Al Al Al Sc Al Al Al Sc Al Al Al Sc Al Al Al Sc Al", "substrate_atoms": 66, "positions_from_the_learned_potential_A": [[6.24, 1.88, 6.8], [1.0, 6.79, 6.8], [7.11, 9.12, 7.13], [0.13, 4.21, 7.12], [3.48, 7.27, 8.07], [3.76, 2.36, 8.07], [2.39, 4.96, 8.07], [4.84, 0.04, 8.07], [4.96, 4.85, 7.9], [2.27, 9.76, 7.9], [0.14, 5.53, 9.19], [7.1, 0.61, 9.19], [1.25, 2.82, 9.07], [5.99, 7.73, 9.07], [3.61, 8.76, 10.11], [3.63, 3.85, 10.11], [2.43, 6.33, 10.37], [4.81, 1.42, 10.37], [1.15, 9.22, 11.08], [6.09, 4.31, 11.08], [7.22, 6.83, 11.33], [0.02, 1.91, 11.33], [2.45, 2.81, 12.24], [4.79, 7.72, 12.24], [3.44, 0.19, 12.31], [3.8, 5.11, 12.31], [0.0, 8.19, 13.41], [0.0, 3.28, 13.41], [6.06, 5.73, 13.41], [1.18, 0.82, 13.41], [1.44, 5.73, 13.41], [5.8, 0.82, 13.41], [3.8, 6.36, 14.51], [3.44, 1.45, 14.51], [4.79, 3.74, 14.58], [2.45, 8.66, 14.58], [7.21, 9.57, 15.5], [0.03, 4.66, 15.5], [6.11, 7.14, 15.72], [1.12, 2.23, 15.72], [4.74, 0.23, 16.51], [2.5, 5.14, 16.51], [3.65, 7.62, 16.73], [3.59, 2.71, 16.73], [6.11, 3.58, 17.67], [1.22, 8.58, 17.65], [7.07, 1.01, 17.73], [0.19, 5.9, 17.73], [3.66, 9.03, 18.91], [3.63, 4.06, 18.77], [2.45, 6.54, 18.77], [4.84, 1.58, 18.8], [5.06, 6.65, 18.69], [2.21, 1.53, 18.83], [0.22, 7.35, 19.8], [7.09, 2.06, 20.05], [1.17, 4.51, 20.03], [5.91, 9.46, 20.38], [4.02, 0.09, 22.28], [3.52, 5.46, 20.85], [2.48, 7.81, 21.16], [4.71, 3.03, 21.03], [1.84, 1.67, 21.88], [5.98, 5.86, 21.37], [7.2, 8.03, 22.32], [7.06, 3.55, 22.25], [1.94, 1.79, 33.52], [4.47, 0.08, 33.52], [1.99, 9.12, 32.11], [6.82, 0.93, 32.32], [4.42, 0.1, 30.71], [1.98, 1.77, 30.72], [6.82, 0.94, 29.26], [1.99, 9.12, 29.25], [1.97, 1.76, 27.8], [4.41, 0.11, 27.8], [1.99, 9.13, 26.41], [6.8, 0.93, 26.29], [4.35, 0.08, 24.88], [1.91, 1.79, 24.92], [6.62, 0.88, 23.29], [1.9, 9.15, 23.54], [4.35, 5.07, 33.52], [6.88, 3.35, 33.52], [4.41, 2.57, 32.11], [1.99, 4.21, 32.32], [6.83, 3.38, 30.71], [4.4, 5.04, 30.72], [1.99, 4.21, 29.26], [4.41, 2.57, 29.25], [4.4, 5.03, 27.8], [6.83, 3.37, 27.79], [4.39, 2.56, 26.4], [1.99, 4.21, 26.32], [6.86, 3.36, 24.84], [4.47, 5.03, 24.96], [2.22, 4.37, 23.32], [4.32, 2.49, 23.62], [6.76, 8.34, 33.52], [2.06, 6.63, 33.52], [6.82, 5.85, 32.11], [4.41, 7.48, 32.32], [2.0, 6.65, 30.71], [6.81, 8.32, 30.72], [4.41, 7.48, 29.26], [6.82, 5.85, 29.25], [6.81, 8.32, 27.81], [2.02, 6.66, 27.81], [6.83, 5.85, 26.46], [4.43, 7.5, 26.36], [2.06, 6.69, 24.96], [6.82, 8.31, 24.9], [4.45, 7.43, 23.43], [7.0, 5.82, 23.76]], "relaxed_positions_A": [[6.24, 1.88, 6.8], [1.0, 6.79, 6.8], [7.11, 9.12, 7.13], [0.13, 4.21, 7.12], [3.48, 7.27, 8.07], [3.76, 2.36, 8.07], [2.39, 4.96, 8.07], [4.84, 0.04, 8.07], [4.96, 4.85, 7.9], [2.27, 9.76, 7.9], [0.14, 5.53, 9.19], [7.1, 0.61, 9.19], [1.25, 2.82, 9.07], [5.99, 7.73, 9.07], [3.61, 8.76, 10.11], [3.63, 3.85, 10.11], [2.43, 6.33, 10.37], [4.81, 1.42, 10.37], [1.15, 9.22, 11.08], [6.09, 4.31, 11.08], [7.22, 6.83, 11.33], [0.02, 1.91, 11.33], [2.45, 2.81, 12.24], [4.79, 7.72, 12.24], [3.44, 0.19, 12.31], [3.8, 5.11, 12.31], [0.0, 8.19, 13.41], [0.0, 3.28, 13.41], [6.06, 5.73, 13.41], [1.18, 0.82, 13.41], [1.44, 5.73, 13.41], [5.8, 0.82, 13.41], [3.8, 6.36, 14.51], [3.44, 1.45, 14.51], [4.79, 3.74, 14.58], [2.45, 8.66, 14.58], [7.21, 9.57, 15.5], [0.03, 4.66, 15.5], [6.11, 7.14, 15.72], [1.12, 2.23, 15.72], [4.74, 0.23, 16.51], [2.5, 5.14, 16.51], [3.65, 7.62, 16.73], [3.59, 2.71, 16.73], [6.11, 3.6, 17.65], [1.21, 8.57, 17.64], [7.04, 1.02, 17.72], [0.19, 5.91, 17.7], [3.63, 9.0, 18.92], [3.63, 4.04, 18.78], [2.43, 6.54, 18.78], [4.83, 1.6, 18.8], [5.05, 6.59, 18.67], [2.19, 1.54, 18.8], [0.18, 7.36, 19.77], [7.1, 2.07, 20.06], [1.13, 4.51, 19.97], [5.88, 9.48, 20.35], [4.05, 0.05, 22.3], [3.47, 5.42, 20.87], [2.44, 7.77, 21.19], [4.7, 3.01, 21.04], [1.88, 1.67, 21.93], [5.95, 5.85, 21.39], [7.17, 8.06, 22.31], [7.06, 3.54, 22.24], [1.95, 1.8, 33.59], [4.48, 0.08, 33.59], [2.0, 9.13, 32.17], [6.83, 0.94, 32.38], [4.43, 0.11, 30.78], [1.99, 1.77, 30.78], [6.83, 0.94, 29.32], [2.0, 9.13, 29.31], [1.98, 1.77, 27.84], [4.43, 0.11, 27.85], [2.0, 9.13, 26.43], [6.82, 0.93, 26.33], [4.36, 0.09, 24.9], [1.94, 1.78, 24.95], [6.65, 0.89, 23.29], [1.91, 9.13, 23.56], [4.36, 5.07, 33.59], [6.89, 3.36, 33.59], [4.42, 2.58, 32.17], [2.0, 4.21, 32.38], [6.84, 3.38, 30.78], [4.4, 5.05, 30.78], [2.0, 4.21, 29.32], [4.42, 2.58, 29.31], [4.4, 5.03, 27.84], [6.85, 3.37, 27.84], [4.41, 2.56, 26.43], [2.0, 4.2, 26.36], [6.87, 3.38, 24.88], [4.47, 5.02, 24.96], [2.18, 4.37, 23.35], [4.33, 2.52, 23.65], [6.77, 8.35, 33.59], [2.07, 6.63, 33.59], [6.83, 5.85, 32.17], [4.41, 7.49, 32.38], [2.01, 6.66, 30.78], [6.82, 8.32, 30.78], [4.41, 7.49, 29.32], [6.83, 5.85, 29.31], [6.81, 8.33, 27.86], [2.02, 6.66, 27.85], [6.83, 5.86, 26.49], [4.42, 7.5, 26.4], [2.05, 6.68, 24.99], [6.83, 8.32, 24.92], [4.43, 7.41, 23.45], [6.97, 5.84, 23.77]], "largest_force_eV_per_A": 0.018}, "notes_on_the_results": {"warnings": ["The joined cell has rearranged, moving an atom of Cu in Cu₆Sn₅ by 1.5 Å, and another search could end elsewhere.", "The crystals have begun to react or mix, and the values include that. These atoms have lost at least half of their shortest bonds to their own crystal, and are bonded to the other: 1 Cu of Cu₆Sn₅ (from Sn to Al)."]}, "run_times": ["structure search with the learned potential PET-MAD and D3 (114 atoms): 318 s on 16 vCPUs (AMD EPYC).", "r²SCAN+rVV10 relaxation of a slab in our DFT code, 7 runs (48 to 114 atoms): 34 to 222 s each on 16 vCPUs (AMD EPYC, Intel Xeon).", "r²SCAN+rVV10 single point of a slab in our DFT code, 7 runs (48 to 114 atoms): 19 to 596 s each on 16 vCPUs (AMD EPYC, Intel Xeon)."]}